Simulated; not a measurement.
{"formula": "Ge3Si13", "space_group": "P1", "property": "electronic permittivity and Born charges", "method": {"name": "HSE06 perturbation theory, with the ions held, on the structure from r²SCAN", "program": "dft", "known_error": "In our tests of HSE06 on 19 crystals without moments, the electronic permittivity was typically 2% from the measured one, and at worst 35% too low."}, "notes": ["The structure's stability wasn't tested in HSE06."], "caution": "Some of these results are doubtful; see the notes after them.", "structure": {"cell": {"a": 6.714, "b": 10.254, "c": 10.255, "alpha": 81.78, "beta": 70.9, "gamma": 83.74}, "sites": [["Ge", "1a", 0, 0, 0], ["Ge", "1a", 0.0008, 0.3736, 0.8759], ["Ge", "1a", 0.3724, 0.6059, 0.046], ["Ge", "1a", 0.5001, 0.8155, 0.062], ["Ge", "1a", 0.8728, 0.6735, 0.3581], ["Ge", "1a", 0.8739, 0.5506, 0.7305], ["Si", "1a", 0.0004, 0.2499, 0.2506], ["Si", "1a", -0.0003, 0.8787, 0.3754], ["Si", "1a", 0.0002, 0.755, 0.7478], ["Si", "1a", 0.0025, 0.498, 0.4966], ["Si", "1a", 0.3723, 0.8614, 0.2995], ["Si", "1a", 0.3725, 0.7369, 0.6708], ["Si", "1a", 0.3736, 0.1109, 0.5464], ["Si", "1a", 0.3746, 0.2329, 0.1717], ["Si", "1a", 0.3747, 0.4839, 0.4215], ["Si", "1a", 0.378, 0.9884, 0.9176], ["Si", "1a", 0.3794, 0.3597, 0.7941], ["Si", "1a", 0.4931, 0.6882, 0.4384], ["Si", "1a", 0.4962, 0.5636, 0.8082], ["Si", "1a", 0.499, 0.0631, 0.3134], ["Si", "1a", 0.5004, 0.1896, 0.9363], ["Si", "1a", 0.5008, 0.3127, 0.5613], ["Si", "1a", 0.5001, 0.4338, 0.1894], ["Si", "1a", 0.5002, 0.9393, 0.6854], ["Si", "1a", 0.8718, 0.1713, 0.857], ["Si", "1a", 0.8725, 0.0487, 0.2369], ["Si", "1a", 0.8722, 0.4203, 0.1126], ["Si", "1a", 0.8748, 0.2968, 0.4835], ["Si", "1a", 0.8739, 0.9249, 0.6084], ["Si", "1a", 0.8776, 0.7947, 0.982], ["Si", "1a", 0.9948, 0.6234, 0.1228], ["Si", "1a", 0.9994, 0.1264, 0.6239]], "relaxed_in": "r²SCAN", "starting_structure": "a calculated one from the Open Quantum Materials Database"}, "values": {"electronic_permittivity": null, "refractive_index": null, "principal_refractive_indices": null, "birefringence": null, "reflectance_below_the_gap": null, "electronic_polarisability_Å3_per_formula_unit": null, "electronic_permittivity_tensor": null, "born_charges_e": null}, "ground_state": {"method": "r²SCAN", "program": "dft", "energy_above_hull_meV_per_atom": 5, "magnetic_order": "none"}, "notes_on_the_results": {"notes": ["Those differ slightly, which adds to the error of any difference between the runs, and can by itself fail a check.", "The numbers that follow are only as calculated, and are too unsure to count as results. The response to a field didn't converge with the k-points of our usual mesh, and no finer one was run.", "Electronic permittivity ε∞, with the ions held: principal values of 11.10, 11.21 and 11.25, with a mean of 11.19. Well below the gap and above the vibrations, the mean gives a refractive index of 3.345, and the birefringence is 0.022.", "Born charges in e, as means over directions, with their range over an element's sites: Ge +0.05 to +0.11, Si −0.07 to +0.02.", "Where the gap without exact exchange is narrow or closed, as it is here, HSE06's electronic permittivity can be far off.", "The remaining notes are on the crystal's structure and ground state.", "At its size, the gap in r²SCAN is typically 20 to 40% too narrow, by our tests, and can be under half the real one."]}, "run_times": {"this_property": ["HSE06 single point (32 atoms, 18 k-points): 77 s on 16 vCPUs (Intel Xeon).", "HSE06 DFPT permittivity and Born charges with their ground state (32 atoms, 18 k-points): 49 min on 32 vCPUs (Intel Xeon).", "r²SCAN DFPT permittivity and Born charges with their ground state (32 atoms, 18 k-points): 3.4 min on 16 vCPUs (Intel Xeon).", "r²SCAN DFPT permittivity and Born charges with their ground state (32 atoms, 40 k-points, 105-point k-mesh for the density and further k-points of its own for the field's response): 8.8 min on 16 vCPUs (AMD EPYC).", "Together these used 30 vCPU-hours."]}}